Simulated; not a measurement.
{"title": "On β-ZrF₄(100), one Zr atom takes 1 acnac in exchange for the surface's halide", "sort": "ligand exchange", "process": "A model of a step in thermal atomic layer etching. Materials and reagents are varied systematically, so this pair needn't be a known or workable etch.", "surface": "β-ZrF₄(100). The reacting atom is one of the top Zr atoms, chosen for its low coordination. It starts with 6 F as neighbours, of which 1 F is terminal.", "notation": "Each energy is that of its equation's right side less the left, so it's negative where energy is released. What isn't in square brackets is a gas. acnac is 4-iminopent-2-en-2-olate.", "series": [{"series": "On fluorides and fluorinated surfaces, a metal atom takes 1 acnac in exchange for the surface's halide", "what_changes": "the surface", "here": "β-ZrF₄(100)"}, {"series": "On β-ZrF₄(100), one Zr atom takes 1 of an anionic ligand in exchange for the surface's halide", "what_changes": "the ligand", "here": "acnac"}, {"series": "On β-ZrF₄(100), one Zr atom takes one acnac after another", "what_changes": "their number", "here": 1}], "method": {"slab": "The slab was cut from the crystal, at r²SCAN+rVV10's lattice, as a stoichiometric and nonpolar one whose ending the learned potential PET-MAD chose. Both its sides were relaxed in r²SCAN+rVV10 before its lowest atoms were held. For this record DFT relaxed all but the 54 held atoms of the slab's 160 (Zr₃₂F₁₂₈), in a periodic cell of 12.59 by 12.59 Å at 75° (1.54 nm²) that is 32.5 Å high.", "dft": "Plane-wave PAW DFT in our DFT code, with a cutoff of 570 eV (around which the plane waves fade out), the Γ point alone, Gaussian smearing of 0.02 eV and a dipole correction. Each gas is one molecule in a box, at the same cutoff. Structures were converged on r²SCAN+rVV10's own forces, to 0.03 eV/Å unless a doubt says otherwise, by our optimiser, in which a learned potential only chooses the next point. Each energy is then a single point with a search for lower electronic states, magnetic ones included. The values in HSE06-D3(BJ), rev-vdW-DF2, RPBE and ωB97M-V are such single points on r²SCAN+rVV10's structures, and not those methods' own minima or saddles. RPBE has no dispersion term, so can put a state that dispersion binds, as it does a large adsorbed molecule, far too high.", "search": "Each changed surface was searched with the potential PET-MAD-S 1.6, learned from r²SCAN without spin, with D3(BJ) added, in 144 to 480 relaxations from random starts, short hot dynamics, ligands placed anew and hops of anions. Only forms in which every ligand is whole and bonded to the reacting atom, and no other metal atom has moved by over 1.6 Å, were counted. Those counts include a deeper search, from new starts and with more moves of anions, for the surface without its Zr atom and 4 F. The vacancy was also searched without the limit on moves, which gained 0.1 eV at most. Molecules' shapes and spins were searched with the learned potential OrbMol-v2. DFT relaxed the lowest one or few of each, and its own lowest is given. A lower form may exist.", "crystal": "The bulk crystal is ZrF₄ in the space group C2/c, relaxed in r²SCAN+rVV10, with a 3×3×4 mesh of k-points."}, "known_errors": ["This sort missed our check against the temperatures at which chlorosilanes and TiCl₄ begin to etch fluoride powders, which tests only an order. Over 17 cases, the energy of an atom's whole removal from one flat face in r²SCAN+rVV10 put 28 of 38 like pairs (74%) in the measured order, where the mark was 75% and chance gives 50%. Those cases rest on seven slabs, and no other ligand or sort of surface was tested.", "A search with twice the effort and another seed led DFT to a form of one of the changed surfaces over 0.1 eV lower in 11 of 46 repeated cases (by up to 1.33 eV). Those repeats were made without any deeper search. On halides, slabs with 1.5 to 2.1 times the atoms changed 12 cases' energies by 0.076 eV on average (2.1% of their mean size), and by at most 0.22. VASP, on the same structures and where it found the same total moments, changed 26 cases' energies by 0.035 eV on average (1.3% of their mean size), and by at most 0.18. A finer k-mesh changed 24 cases' energies by 0.007 eV on average (0.2% of their mean size), and by at most 0.08.", "With two or more ligands on the atom, one search alone can miss a far lower form. ", "Molecules and crystals passed our check of the changes between like cases, against measured or tabulated enthalpies, which include the vibrations that these energies lack. r²SCAN+rVV10's mean errors, with their shares of the enthalpies' mean size, were 0.17 eV (5%) for 19 sublimations of halides, 0.10 eV (9%) for 13 gaseous dimers and adducts, 0.31 eV (33%) for 9 gas reactions that each exchange two to four F for Cl (half of it from InF₃ alone) and 0.33 eV (35%) for 4 reactions that form gaseous acetylacetonates. In the first two groups its values mostly lie above the enthalpies. On r²SCAN+rVV10's structures the four shares were 4, 8, 50 and 52% in HSE06-D3(BJ); 11, 10, 39 and 46% in rev-vdW-DF2; 43, 42, 41 and 53% in RPBE; 4, 5, 35 and 24% in ωB97M-V.", "Energies are electronic ones, extrapolated to no smearing, with no zero-point, thermal or entropy terms and no spin–orbit coupling. They hold for this slab and coverage, and the slab's size wasn't varied for this case.", "These are differences between minima. No barrier was calculated, nor any decomposition of the ligands, and each gas is the one written molecule, though some would condense or form larger ones."], "values": [{"quantity": "energy to take up the last ligand from its acid", "definition": "[the starting surface] + Hacnac → [the surface with 1 acnac on its Zr atom and 1 F fewer] + HF", "eV": {"r²SCAN+rVV10": -1.01, "HSE06-D3(BJ)": -1.03, "rev-vdW-DF2": -0.8, "RPBE": 0.18, "ωB97M-V": -1.07}, "agreement": "The 4 methods with dispersion agree on the sign, and span 0.27 eV, or 27% of r²SCAN+rVV10's value. RPBE, without dispersion, has the opposite sign to r²SCAN+rVV10."}, {"quantity": "energy for the atom to leave with its ligands", "definition": "[the surface with 1 acnac on its Zr atom and 1 F fewer] → [the surface without its Zr atom and 4 F] + ZrF₃(acnac)", "eV": {"r²SCAN+rVV10": 4.3, "HSE06-D3(BJ)": 3.95, "rev-vdW-DF2": 3.3, "RPBE": 0.67, "ωB97M-V": 4.36}, "agreement": "The 4 methods with dispersion agree on the sign, and span 1.06 eV, or 25% of r²SCAN+rVV10's value. RPBE, without dispersion, has the same sign as r²SCAN+rVV10."}, {"quantity": "energy for the atom to leave as its plain halide", "definition": "[the starting surface] → [the surface without its Zr atom and 4 F] + ZrF₄", "eV": {"r²SCAN+rVV10": 3.45, "HSE06-D3(BJ)": 3.1, "rev-vdW-DF2": 2.56, "RPBE": 0.65, "ωB97M-V": 3.49}, "agreement": "The 4 methods with dispersion agree on the sign, and span 0.93 eV, or 27% of r²SCAN+rVV10's value. RPBE, without dispersion, has the same sign as r²SCAN+rVV10."}, {"quantity": "energy of the whole removal from this site", "definition": "[the starting surface] + Hacnac → [the surface without its Zr atom and 4 F] + ZrF₃(acnac) + HF", "eV": {"r²SCAN+rVV10": 3.29, "HSE06-D3(BJ)": 2.93, "rev-vdW-DF2": 2.5, "RPBE": 0.84, "ωB97M-V": 3.29}, "agreement": "The 4 methods with dispersion agree on the sign, and span 0.79 eV, or 24% of r²SCAN+rVV10's value. RPBE, without dispersion, has the same sign as r²SCAN+rVV10."}, {"quantity": "energy of the whole removal from the bulk crystal", "definition": "[one Zr atom's share of the bulk crystal] + Hacnac → ZrF₃(acnac) + HF", "eV": {"r²SCAN+rVV10": 2.43, "HSE06-D3(BJ)": 2.12, "rev-vdW-DF2": 1.83, "RPBE": 0.57, "ωB97M-V": 2.42}, "agreement": "The 4 methods with dispersion agree on the sign, and span 0.60 eV, or 25% of r²SCAN+rVV10's value. RPBE, without dispersion, has the same sign as r²SCAN+rVV10."}], "states": {"about": "All of these are r²SCAN+rVV10's, unless a key names another method. An atom's number is its place in the cell, and a bonded neighbour is any atom within about 1.3 times the sum of the covalent radii. A slab's gap and edges are those of the whole thin slab at its k-points, surface states and underside included, so they aren't the material's own. Where a molecule has no bound empty level, its LUMO is a state of its box. The dipole is the whole cell's, and is positive where its positive end is on top. Numbers differ from state to state. Positions are those of the reacting atom, its ligands and their bonded neighbours, or of the atoms around a vacancy, with the vacuum along +z.", "each": [{"state": "the starting surface", "formula": "Zr₃₂F₁₂₈", "bonded_neighbours_Å": {"Zr25": "F143 1.87, F133 2.02, F110 2.03, F119 2.04, F124 2.05, F116 2.12"}, "bonds_that_tie_it_to_the_surface_Å": {"Zr25": [2.02, 2.03, 2.04, 2.05, 2.12]}, "bader_charges_e": {"Zr25": 2.88}, "gap_eV": {"r²SCAN+rVV10": 5.56, "HSE06-D3(BJ)": 7.06}, "band_edges_from_the_vacuum_eV": {"r²SCAN+rVV10": {"highest_filled": -10.82, "lowest_empty": -5.26}, "HSE06-D3(BJ)": {"highest_filled": -11.98, "lowest_empty": -4.92}}, "dipole_e_Å": 0.01, "positions_Å": "Zr25 15.18 11.83 17.91; F110 17.09 11.22 18.23; F116 15.98 12.85 16.23; F119 13.26 11.81 17.20; F124 15.23 10.32 16.52; F133 14.82 13.74 18.44; F143 14.66 11.03 19.52"}, {"state": "the surface with 1 acnac on its Zr atom and 1 F fewer", "formula": "Zr₃₂C₅H₈NOF₁₂₇", "other_starts_relaxed_by_dft_lie_higher_by_eV": [0.08, 0.08, 0.64], "bonded_neighbours_Å": {"Zr25": "O160 2.01, F133 2.08, F110 2.08, F119 2.08, F116 2.13, F124 2.15, N166 2.17"}, "bonds_that_tie_it_to_the_surface_Å": {"Zr25": [2.08, 2.08, 2.08, 2.13, 2.15]}, "ligands'_bonds_to_metal_atoms_Å": ["acnac: O160–Zr25 2.01, N166–Zr25 2.17"], "rise_from_its_starting_place_Å": 0.07, "bader_charges_e": {"Zr25": 2.81, "O160": -1.21, "N166": -1.32, "sum over the ligands": -0.41}, "gap_eV": {"r²SCAN+rVV10": 2.58, "HSE06-D3(BJ)": 3.41}, "band_edges_from_the_vacuum_eV": {"r²SCAN+rVV10": {"highest_filled": -6.78, "lowest_empty": -4.19}, "HSE06-D3(BJ)": {"highest_filled": -7.25, "lowest_empty": -3.84}}, "dipole_e_Å": 0.92, "positions_Å": "Zr25 15.19 11.86 17.98; F110 17.10 11.03 18.05; F116 16.02 12.89 16.31; F119 13.24 11.66 17.29; F124 15.26 10.37 16.43; F133 14.36 13.75 18.20; O160 15.91 12.43 19.77; C161 16.49 11.75 20.73; C162 17.52 12.50 21.50; C163 16.15 10.45 20.99; C164 15.13 9.74 20.32; C165 14.73 8.40 20.83; N166 14.53 10.22 19.24; H167 17.11 13.45 21.84; H168 17.89 11.92 22.34; H169 18.35 12.73 20.83; H170 16.63 9.96 21.82; H171 13.67 8.20 20.65; H172 15.30 7.64 20.27; H173 14.96 8.28 21.88; H174 13.76 9.63 18.93"}, {"state": "Hacnac", "formula": "C₅H₉NO", "bonded_neighbours_Å": {"H1": "N8 1.02"}, "bader_charges_e": {"H1": 0.51, "O2": -1.21, "N8": -1.28}}, {"state": "HF", "formula": "HF", "bonded_neighbours_Å": {"H1": "F2 0.92"}, "bader_charges_e": {"H1": 0.72, "F2": -0.72}}, {"state": "the surface without its Zr atom and 4 F", "formula": "Zr₃₁F₁₂₄", "other_starts_relaxed_by_dft_lie_higher_by_eV": [0.0, 0.06, 0.11, 0.2], "bonded_neighbours_Å": {"F121": "Zr27 1.91", "F129": "Zr24 1.89", "F109": "Zr21 1.89", "Zr24": "F139 1.89, F129 1.89, F114 2.02, F115 2.12, F140 2.15, F120 2.17", "Zr21": "F109 1.89, F137 1.89, F138 2.05, F110 2.08, F112 2.13, F124 2.15", "Zr23": "F144 1.86, F111 2.04, F113 2.07, F116 2.07, F132 2.08, F123 2.09", "Zr26": "F89 2.03, F69 2.04, F120 2.05, F91 2.05, F67 2.09, F131 2.10, F128 2.11", "F116": "Zr23 2.07, Zr7 2.21"}, "gap_eV": {"r²SCAN+rVV10": 5.34, "HSE06-D3(BJ)": 6.87}, "dipole_e_Å": -0.05, "positions_Å": "Zr21 18.72 9.60 18.00; Zr23 11.12 11.19 16.97; Zr24 13.94 15.61 17.89; Zr26 16.74 14.57 15.05; F109 17.22 10.01 19.06; F116 12.07 10.85 15.17; F121 15.20 10.43 16.27; F129 13.27 13.93 18.42"}, {"state": "ZrF₃(acnac)", "formula": "ZrC₅H₈NOF₃", "bonded_neighbours_Å": {"Zr1": "F4 1.91, F2 1.91, F3 1.93, O5 2.09, N11 2.22"}, "bader_charges_e": {"Zr1": 2.73, "F2": -0.71, "F3": -0.72, "F4": -0.71, "O5": -1.26, "N11": -1.32}, "homo_lumo_gap_eV": {"r²SCAN+rVV10": 3.71, "HSE06-D3(BJ)": 4.5}, "positions_Å": "Zr1 11.29 8.91 9.25; F2 11.45 10.04 10.79; F3 11.56 7.18 10.08; F4 12.77 8.93 8.04; O5 10.20 10.33 8.17; C6 9.07 10.48 7.56; C7 8.86 11.82 6.93; C8 8.12 9.48 7.51; C9 8.30 8.21 8.09; C10 7.20 7.21 7.92; N11 9.38 7.87 8.76; H12 9.65 12.01 6.21; H13 7.89 11.89 6.44; H14 8.93 12.59 7.70; H15 7.20 9.68 6.98; H16 7.28 6.75 6.93; H17 7.26 6.42 8.66; H18 6.22 7.68 7.98; H19 9.34 6.92 9.11"}, {"state": "ZrF₄", "formula": "ZrF₄", "bonded_neighbours_Å": {"Zr1": "F5 1.90, F3 1.90, F2 1.90, F4 1.90"}, "bader_charges_e": {"Zr1": 2.75, "F5": -0.69}}]}, "run_times": ["r²SCAN+rVV10 relaxation in our DFT code, with the learned potential PET-MAD choosing the steps, 15 runs (155 to 174 atoms): 52 to 375 s each on 16 vCPUs (AMD EPYC, Intel Xeon).", "r²SCAN+rVV10 single point in our DFT code, with a search for lower electronic states, 15 runs (155 to 174 atoms): 105 to 1,202 s each on 16 vCPUs (AMD EPYC, AMD EPYC 9755, Intel Xeon, Intel Xeon 6975P-C).", "search for low forms with the learned potential PET-MAD and D3(BJ), 3 runs (155 to 174 atoms): 2,309 to 3,396 s each on 16 vCPUs (Intel Xeon).", "search for low forms with the learned potential PET-MAD and D3(BJ), 3 runs (155 to 160 atoms): 2,904 to 3,748 s each on 32 vCPUs (AMD EPYC).", "rev-vdW-DF2 single point in our DFT code, with a search for lower electronic states, 4 runs (155 to 174 atoms): 51 to 88 s each on 16 vCPUs (AMD EPYC).", "RPBE single point in our DFT code, with a search for lower electronic states, 4 runs (155 to 174 atoms): 42 to 73 s each on 16 vCPUs (AMD EPYC).", "HSE06-D3(BJ) single point in our DFT code, with a search for lower electronic states, 2 runs (155 to 160 atoms): 21 to 23 s each on one H200.", "ωB97M-V single point in our DFT code, with a search for lower electronic states (160 atoms): 59 s on one H200.", "HSE06-D3(BJ) single point in our DFT code, with a search for lower electronic states (174 atoms): 965 s on 16 vCPUs (AMD EPYC).", "a run of our DFT code that needed more memory (174 atoms): 1,317 s on 16 vCPUs (AMD EPYC).", "ωB97M-V single point in our DFT code, with a search for lower electronic states (174 atoms): 1,269 s on 32 vCPUs (AMD EPYC).", "search for a molecule's low forms with the learned potential OrbMol-v2, 4 runs (2 to 19 atoms): 13 to 83 s each on 8 vCPUs (AMD EPYC, Intel Xeon).", "r²SCAN+rVV10 relaxation of a molecule in our DFT code, with the learned potential OrbMol-v2 choosing the steps, 4 runs (2 to 19 atoms): 12 to 53 s each on 16 vCPUs (AMD EPYC, Intel Xeon).", "r²SCAN+rVV10 single point of a molecule in our DFT code, with a search for lower electronic states, 3 runs (2 to 16 atoms): 32 to 53 s each on 8 vCPUs (AMD EPYC).", "rev-vdW-DF2 single point of a molecule in our DFT code, with a search for lower electronic states, 3 runs (2 to 16 atoms): 18 to 33 s each on 8 vCPUs (AMD EPYC).", "RPBE single point of a molecule in our DFT code, with a search for lower electronic states, 3 runs (2 to 16 atoms): 9 to 18 s each on 8 vCPUs (AMD EPYC).", "HSE06-D3(BJ) single point of a molecule in our DFT code, with a search for lower electronic states, 2 runs (5 to 16 atoms): 12 to 19 s each on one H200.", "ωB97M-V single point of a molecule in our DFT code, with a search for lower electronic states, 2 runs (5 to 16 atoms): 14 to 20 s each on one H200.", "HSE06-D3(BJ) single point of a molecule in our DFT code, with a search for lower electronic states (2 atoms): 19 s on 8 vCPUs (AMD EPYC).", "ωB97M-V single point of a molecule in our DFT code, with a search for lower electronic states (2 atoms): 66 s on 8 vCPUs (AMD EPYC).", "HSE06-D3(BJ) single point in our DFT code, with a search for lower electronic states (155 atoms): 22 s on one H100.", "ωB97M-V single point in our DFT code, with a search for lower electronic states, 2 runs (155 atoms): 62 to 63 s each on one H100.", "r²SCAN+rVV10 single point of a molecule in our DFT code, with a search for lower electronic states (19 atoms): 153 s on 16 vCPUs (Intel Xeon).", "rev-vdW-DF2 single point of a molecule in our DFT code, with a search for lower electronic states (19 atoms): 33 s on 16 vCPUs (AMD EPYC).", "RPBE single point of a molecule in our DFT code, with a search for lower electronic states (19 atoms): 42 s on 16 vCPUs (Intel Xeon).", "HSE06-D3(BJ) single point of a molecule in our DFT code, with a search for lower electronic states (19 atoms): 73 s on 16 vCPUs (Intel Xeon 6975P-C).", "ωB97M-V single point of a molecule in our DFT code, with a search for lower electronic states (19 atoms): 379 s on 16 vCPUs (Intel Xeon 6975P-C).", "r²SCAN+rVV10 single point of the bulk crystal in our DFT code, with a search for lower electronic states (30 atoms): 18 s on 16 vCPUs (AMD EPYC).", "rev-vdW-DF2 single point of the bulk crystal in our DFT code, with a search for lower electronic states (30 atoms): 11 s on 16 vCPUs (AMD EPYC).", "RPBE single point of the bulk crystal in our DFT code, with a search for lower electronic states (30 atoms): 10 s on 16 vCPUs (AMD EPYC).", "HSE06-D3(BJ) single point of the bulk crystal in our DFT code, with a search for lower electronic states (30 atoms): 23 s on one H200.", "ωB97M-V single point of the bulk crystal in our DFT code, with a search for lower electronic states (30 atoms): 36 s on one H200."]}